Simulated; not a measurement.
{"formula": "Tm3Mg2Al2", "space_group": "Cmmm", "property": "Bader charges", "method": {"name": "r²SCAN, with Bader's analysis of the density", "program": "our DFT code", "known_error": "In our tests on ten compounds of lanthanides with 4f in the core, our DFT code's charge on the lanthanide was 0.03 to 0.08 e higher than VASP's, and no other element's differed by more."}, "notes": ["Sites are numbered by element in the order of the structure's list, and are given only where an element's atoms differ by 0.05 e or more.", "A Bader charge is not an oxidation state: in a salt it's usually smaller, and in an alloy it also counts how the atoms share the space.", "Our own script averages the atoms' charges, and gives any maximum of the density on a bond between two like atoms of a non-metal or metalloid to those atoms.", "Electrons between the atoms, as in an electride, count as an atom's unless the density has a maximum there.", "The remaining notes are on the crystal's structure and ground state.", "Tm is calculated as trivalent, with its 4f electrons held in the core, so their moment and levels are left out. Its PAW file is pslibrary's, regenerated with an added f projector that was set by agreement with VASP."], "structure": {"cell": {"a": 4.384, "b": 21.778, "c": 3.496}, "sites": [["Tm", "2a", 0, 0, 0], ["Tm", "4i", 0, 0.1634, 0], ["Mg", "4j", 0, 0.4187, 0.5], ["Al", "4j", 0, 0.2825, 0.5]], "relaxed_in": "r²SCAN", "starting_structure": "a calculated one from the Alexandria database"}, "values": {"mean_charges_e": {"Tm": 0.89, "Mg": -0.1, "Al": -1.24}, "charges_of_unlike_sites_e": {"Tm1": 0.4, "Tm2": 1.13}, "mean_basin_volumes_Å3": {"Tm": 22.8, "Mg": 22.5, "Al": 26.7}}, "ground_state": {"method": "r²SCAN", "program": "our DFT code", "energy_above_hull_meV_per_atom": 34, "magnetic_order_without_4f_moments": "none"}, "run_times": {"this_property": ["Our DFT code, r²SCAN single point with Bader charges (7 atoms, 560 k-points): 17 s on 4 vCPUs (AMD EPYC)."]}}